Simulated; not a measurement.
{"material": "amorphous Sn₅₃In₄₇ oxide", "family": "amorphous oxide semiconductors", "design": {"base": "In", "second": "Sn", "second_percent": 53, "third": null, "third_percent": 0, "fourth": null, "fourth_percent": 0}, "nominal_atomic_percent": {"In": 17.0, "O": 63.83, "Sn": 19.17}, "method": "One cell of this glass, which learned potentials quenched from the melt and DFT then relaxed. One cell's values scatter about the glass's. Springs kept the hot anions from pairing. So fast a quench leaves more disorder than a real glass has, and the composition may really crystallise or unmix. VASP then calculated the cells in r²SCAN+rVV10 at one k-point, without spin. A cell counts as relaxed if no force is over 0.15 eV/Å. A learned potential proposes how the ions follow a strain or a field, and directions in which it slides are pinned. That can leave one cell's modulus a fifth too high. The moduli are Voigt's averages, an upper bound. Neighbours are counted within 1.32 times the cation's usual distance to its three nearest anions, and their means are over the cations. The mean bond length averages each kind of bond's median. The formation energy is from the elements' crystals and molecules, whose runs had their own cutoff and k-meshes, with no correction. The electrons' responses are plain r²SCAN's. ε∞ is from our DFT code, by perturbation theory on a 3×3×3 mesh, with the cells as VASP had relaxed them. The ions' part of κ is VASP's, with Born charges from a finite field at one k-point. The spectrum is VASP's, of independent electrons on a 3×3×3 mesh, with the empty bands raised by HSE06's shift. Tauc's line is fitted where α is 30,000 to 200,000 per cm, and no gap is given where it ends well below the cells' lowest transitions. The index is at 633 nm, from our DFT code's ε∞, with that spectrum's dispersion.", "check_against_measurements": {"summary": "Against measurements on dense films and bulk glasses of oxides and oxynitrides, this method's mean error, and its root-mean-square error in a change, were: density 1% low and 5% (45 cases); Young's modulus 18% low and 21% (29 cases); index 1% high and 3% (34 cases); dielectric constant κ 3% low and 37% (76 cases); Tauc gap 13% low and 23% (31 cases, and 1 with no value). Over amorphous materials of all sorts, they were 1% high and 2% for 50 bond lengths, and 1% high and 13% for 53 coordination numbers. No formation energy or thermal conductivity was compared. Those cases had ε∞ from VASP's finite field at one k-point, so the index and κ with our DFT code's ε∞ haven't been compared with measurements.", "properties": {"density": {"bar": "met", "least_change_taken_as_resolved": "12%"}, "Young's modulus": {"bar": "missed, with an error in a change of 21% (23% among films), against a bar of 11% and 64% for predicting no change", "least_change_taken_as_resolved": "26%"}, "refractive index": {"bar": "missed, with an error in a change of 4.1% among films, against a bar of 3.5% and 19% for predicting no change", "least_change_taken_as_resolved": "7%"}, "dielectric constant κ": {"bar": "missed, with an error in a change of 37% (45% among films), against a bar of 15% and 90% for predicting no change", "least_change_taken_as_resolved": "57%"}, "mean bond length": {"bar": "missed, with an error in a change of 2.7% among films, against a bar of 2% and 22% for predicting no change", "least_change_taken_as_resolved": "4%"}, "mean coordination number": {"bar": "missed, with an error in a change of 13% (15% among films), against a bar of 10% and 69% for predicting no change", "least_change_taken_as_resolved": "17%"}}}, "atoms_in_the_cell": {"In": 18, "O": 65, "Sn": 19}, "density_g_per_cm3": 6.632, "youngs_modulus_gpa": 107.332, "mean_coordination": 5.703, "mean_bond_length_angstrom": 2.102, "formation_energy_ev_per_atom": -1.772, "static_dielectric_constant": 14.476, "refractive_index": 2.14, "bulk_modulus_gpa": 101.867, "shear_modulus_gpa": 40.521, "electronic_dielectric_constant": 4.328, "hse06_gap_between_levels_at_gamma_ev": 2.23, "failures": [], "structure_from_the_learned_potential": {"cubic_cell_side_angstrom": 11.066, "positions_angstrom": {"In": [[6.583, 0.145, 6.322], [7.351, 4.381, 6.159], [3.151, 9.72, 7.216], [7.176, 4.713, 0.821], [7.186, 2.042, 9.125], [6.173, 9.205, 8.855], [0.569, 9.776, 9.991], [9.243, 10.041, 8.089], [0.964, 7.161, 7.34], [2.744, 8.008, 4.315], [6.074, 8.159, 1.594], [3.137, 0.642, 4.149], [0.057, 10.035, 5.746], [8.825, 7.454, 5.63], [10.838, 8.24, 2.589], [2.115, 4.183, 8.581], [1.272, 1.359, 7.497], [5.652, 0.553, 1.172]], "O": [[2.841, 2.424, 10.67], [6.497, 3.25, 4.421], [7.441, 6.857, 0.594], [6.483, 4.087, 10.041], [2.366, 5.91, 0.431], [3.186, 2.365, 7.93], [0.468, 2.874, 8.792], [1.936, 5.289, 6.719], [0.526, 3.968, 0.549], [3.03, 9.865, 3.256], [4.283, 1.481, 2.599], [10.471, 6.335, 1.692], [9.91, 1.987, 3.93], [8.638, 3.022, 7.208], [4.073, 8.541, 5.748], [10.386, 10.143, 3.71], [4.543, 10.53, 8.495], [9.156, 9.423, 6.101], [6.432, 9.129, 6.661], [9.7, 4.907, 10.162], [8.604, 2.181, 10.542], [3.59, 3.158, 4.802], [4.134, 7.705, 0.85], [1.864, 7.675, 2.418], [1.505, 1.417, 2.894], [7.589, 0.608, 4.526], [4.608, 0.754, 5.668], [7.455, 11.033, 8.296], [0.939, 2.86, 5.946], [5.397, 5.079, 2.039], [6.288, 10.128, 2.425], [10.413, 0.759, 6.808], [7.03, 6.372, 5.484], [6.691, 9.454, 10.928], [3.755, 10.713, 0.435], [1.165, 5.993, 9.235], [4.928, 7.541, 3.311], [0.651, 9.96, 1.339], [8.636, 4.076, 2.24], [10.021, 6.547, 7.17], [9.643, 10.23, 10.188], [10.213, 7.489, 10.314], [5.213, 7.302, 9.251], [8.991, 8.951, 1.809], [10.127, 6.945, 4.131], [3.767, 5.167, 9.342], [8.76, 0.678, 2.064], [0.231, 1.513, 0.591], [0.173, 9.258, 7.954], [6.551, 2.509, 1.818], [1.947, 0.048, 9.015], [3.133, 3.942, 2.252], [9.208, 4.342, 4.995], [7.541, 8.476, 4.094], [1.981, 8.494, 10.702], [7.505, 5.605, 8.007], [5.28, 4.498, 6.936], [2.724, 7.938, 8.159], [1.991, 11.019, 5.966], [3.047, 5.892, 4.094], [5.561, 1.32, 10.313], [6.251, 2.039, 7.28], [8.149, 8.189, 8.939], [0.697, 4.294, 3.448], [1.119, 8.249, 5.538]], "Sn": [[3.681, 0.824, 9.798], [4.572, 2.628, 6.494], [10.006, 5.136, 3.286], [10.017, 2.6, 5.863], [1.907, 2.665, 1.317], [8.147, 10.167, 3.267], [10.364, 2.891, 10.397], [5.855, 7.945, 5.087], [8.015, 2.301, 3.236], [8.561, 8.642, 10.96], [1.952, 4.398, 4.946], [0.333, 5.922, 0.01], [4.973, 3.308, 3.006], [3.516, 6.039, 2.102], [2.668, 9.3, 1.37], [5.663, 5.372, 8.754], [3.219, 7.067, 9.924], [10.807, 0.549, 2.31], [9.097, 6.353, 8.895]]}}, "structure_relaxed_by_dft": {"cubic_cell_side_angstrom": 11.032, "positions_angstrom": {"In": [[6.567, 0.141, 6.299], [7.318, 4.345, 6.157], [3.147, 9.685, 7.196], [7.197, 4.684, 0.779], [7.167, 2.047, 9.085], [6.157, 9.186, 8.825], [0.561, 9.744, 9.968], [9.217, 10.041, 8.056], [0.963, 7.121, 7.335], [2.728, 7.969, 4.307], [6.075, 8.126, 1.584], [3.133, 0.655, 4.137], [0.06, 9.99, 5.729], [8.78, 7.423, 5.641], [10.803, 8.212, 2.593], [2.112, 4.144, 8.615], [1.262, 1.345, 7.477], [5.66, 0.537, 1.146]], "O": [[2.82, 2.461, 10.606], [6.482, 3.242, 4.387], [7.436, 6.837, 0.563], [6.446, 4.067, 9.989], [2.367, 5.887, 0.426], [3.195, 2.332, 7.922], [0.437, 2.862, 8.756], [1.934, 5.242, 6.727], [0.513, 3.966, 0.546], [3.011, 9.832, 3.261], [4.294, 1.46, 2.585], [10.423, 6.32, 1.691], [9.896, 1.975, 3.913], [8.655, 3.043, 7.246], [4.051, 8.462, 5.758], [10.348, 10.112, 3.704], [4.535, 10.512, 8.461], [9.116, 9.4, 6.074], [6.405, 9.093, 6.635], [9.622, 4.901, 10.164], [8.541, 2.205, 10.551], [3.58, 3.124, 4.773], [4.136, 7.693, 0.832], [1.859, 7.634, 2.405], [1.506, 1.411, 2.879], [7.571, 0.618, 4.513], [4.587, 0.728, 5.672], [7.42, 11.015, 8.275], [0.939, 2.826, 5.913], [5.406, 5.076, 2.012], [6.264, 10.093, 2.432], [10.36, 0.745, 6.801], [6.987, 6.328, 5.466], [6.667, 9.455, 10.899], [3.729, 10.705, 0.429], [1.128, 5.953, 9.207], [4.908, 7.513, 3.288], [0.647, 9.932, 1.341], [8.639, 4.051, 2.212], [9.989, 6.501, 7.153], [9.606, 10.235, 10.16], [10.198, 7.493, 10.287], [5.218, 7.29, 9.232], [8.961, 8.92, 1.807], [10.074, 6.921, 4.131], [3.756, 5.163, 9.32], [8.728, 0.67, 2.048], [0.217, 1.504, 0.575], [0.173, 9.218, 7.93], [6.543, 2.504, 1.785], [1.933, 0.05, 8.999], [3.139, 3.927, 2.221], [9.164, 4.31, 4.978], [7.506, 8.429, 4.071], [1.971, 8.465, 10.676], [7.474, 5.606, 7.977], [5.231, 4.5, 6.906], [2.719, 7.91, 8.152], [1.981, 10.978, 5.945], [3.058, 5.856, 4.089], [5.543, 1.336, 10.267], [6.285, 2.085, 7.2], [8.133, 8.185, 8.898], [0.71, 4.296, 3.429], [1.099, 8.194, 5.519]], "Sn": [[3.668, 0.844, 9.756], [4.558, 2.616, 6.471], [9.975, 5.118, 3.281], [9.98, 2.582, 5.858], [1.894, 2.666, 1.301], [8.125, 10.131, 3.271], [10.307, 2.892, 10.365], [5.825, 7.9, 5.07], [7.995, 2.295, 3.214], [8.542, 8.639, 10.92], [1.956, 4.375, 4.944], [0.333, 5.919, 0.023], [4.973, 3.296, 2.964], [3.519, 6.022, 2.094], [2.664, 9.281, 1.369], [5.636, 5.364, 8.716], [3.232, 7.061, 9.911], [10.774, 0.553, 2.304], [9.064, 6.342, 8.879]]}}, "run_times": ["melt and quench on the learned potential PET-MAD-S 1.6, 3 runs (97 atoms): 3,631 to 4,503 s each on 16 vCPUs (AMD EPYC, Intel Xeon).", "r²SCAN response to a field in our DFT code, 4 runs (97 to 102 atoms): 26 to 31 s each on one H100."]}